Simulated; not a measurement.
{"formula": "Pd2Se3", "space_group": "Cmcm", "property": "orbital make-up of the electronic states", "method": {"name": "r²SCAN+rVV10, with Löwdin's projections of the states", "program": "our DFT code", "known_error": "In our tests on 61 crystals, our DFT code and VASP agreed within 0.05 eV on a centre and 1 point on a share nine times in ten, but another choice of orbitals often changes a share by 10 to 60% of itself, and typically moves a centre by 0.1 eV, or by 0.3 for an early metal's d and 0.7 for a metal's p."}, "notes": ["Our DFT code projects the states on free atoms' orbitals, made orthogonal by Löwdin's method, and our own script averages over energy, so counts and shares are approximate.", "A shell's centre is the mean energy of the middle 80% of its filled states, over all its element's atoms, and its marks are the means around their 10% and 90% points. Its count includes its share of the bonds, so a formally empty shell has one too.", "Energies are from the valence-band top, and states are counted down to −12 eV, or −17 for Se 4p. A shell may have gaps between its marks, so its centre is a mean and needn't be a level. Weight in a distant band can pull a mark far out, and the centre too.", "The shares of the highest filled and the lowest empty state are means over any states that are degenerate with them. Those within 0.3 eV can differ, since a flatter band nearby can outweigh that state.", "The rest of the states lies in shells that aren't named, such as most elements' outer s, or in no orbital, as between the atoms. Most metals' empty p shells aren't projected on, so their neighbours' counts and shares take in part of that weight.", "These states are calculated without spin–orbit coupling, which would split Se 4p."], "caution": "The crystal's structure or ground state is in some doubt; see the notes after the results.", "structure": {"cell": {"a": 6.091, "b": 12.762, "c": 5.851}, "sites": [["Pd", "8d", 0.25, 0.25, 0], ["Se", "4c", 0, 0.1435, 0.25], ["Se", "8g", 0.1949, 0.4011, 0.25]], "relaxed_in": "r²SCAN+rVV10", "starting_structure": "a calculated one from the Open Quantum Materials Database"}, "values": {"filled_shells": {"Pd 4d": {"electrons_per_atom": 9.0, "centre_eV": -3.02, "lower_mark_eV": -5.3, "upper_mark_eV": -1.2}, "Se 4p": {"electrons_per_atom": 4.2, "centre_eV": -3.79, "lower_mark_eV": -6.1, "upper_mark_eV": -1.1}}, "shares_within_0.3_eV_of_the_valence_band_top_percent": {"Pd 4d": 60, "Se 4p": 31, "the rest": 9}, "shares_within_0.3_eV_of_the_conduction_band_bottom_percent": {"Se 4p": 54, "Pd 4d": 36, "the rest": 10}, "shares_of_the_highest_filled_state_percent": {"Pd 4d": 62, "Se 4p": 27, "the rest": 11}, "shares_of_the_lowest_empty_state_percent": {"Se 4p": 50, "Pd 4d": 39, "the rest": 11}}, "ground_state": {"method": "r²SCAN+rVV10", "program": "our DFT code", "energy_above_hull_meV_per_atom": 27, "magnetic_order": "none"}, "notes_on_the_results": {"notes": ["The remaining notes are on the crystal's structure and ground state.", "In r²SCAN+rVV10, a gap as narrow as this crystal's is often half the real one, or less."]}, "run_times": {"this_property": ["Our DFT code, r²SCAN+rVV10 single point with density of states (10 atoms, 180 k-points, 10×10×10 k-mesh for the density of states): 21 s on 16 vCPUs (AMD EPYC)."]}}